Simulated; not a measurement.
{"film": "amorphous Ga–Sn oxide (Ga:Sn = 1:1)", "defect": "one added H", "series": "Added H atoms in amorphous Ga–Sn oxide (Ga:Sn = 1:1), from site to site", "method": "Plane-wave PAW DFT in our DFT code, at the one k-point (¼, ¼, ¼) and at the film's own fixed lattice. r²SCAN found the structures, with the middle of a smooth cutoff at 330 eV in the searches and then at 540 eV. HSE06, DD-PBE0 and HISS are single points at those structures, at 510 eV. DD-PBE0 has 1/ε∞ = 0.279 of exact exchange, by the film's calculated ε∞, and HISS is a double range-separated hybrid. An even number of electrons was relaxed without spin, and then tested for a lower magnetic state in r²SCAN, but in the hybrids only at saddles with a narrow gap. \"HSE06, relaxed\" is no single point, but has each structure converged again in HSE06. At each charge DFT relaxed starting structures about the site, and for a full shell that stayed there a learned potential proposed more. The lowest form at the site was taken, which needn't be the lowest in the cell. Where hops were searched, it then settled, step by step, into any lower minimum that it reaches with its electrons kept, either over less than 0.2 eV or, if that minimum is no hop away, by a way no higher than its lowest hop. Values are for the settled form unless they say otherwise. H was searched throughout one sphere, of radius 3.5 Å about an O, so its forms lie at different places. At +1 it's a hydroxyl. At −1 it was searched as H⁻ on metal, and separately as a hydroxyl beside two electrons that metals trap within 4.2 Å of the H, and a level takes the lower of those in each method unless it says otherwise. That second search mostly began by drawing two metals together as the O between them made way, or by making room for a lone pair on any Sn, Sb or Ge. It had no learned potential, hops or settling, so how fast its form arises is unknown, and charge 0 wasn't started from it. A hop moves an O or H by over 1.5 Å to another site, or changes what an H is bonded to. It keeps any trapped electrons at every minimum and saddle on its way, and in r²SCAN has a barrier back of at least 0.15 eV. Its barrier is r²SCAN's highest saddle over the start, with no zero-point energy or correction for images. Where it has several, those within 0.1 eV of that one were tested too, and some lower ones, as where its prefactor is large. Its rate adds the waiting time over any of them that lengthens the wait by a quarter or more in some method. An untested one may still be the slowest. A rate is along that one way, and counts no time in any minimum but the start. A hop's end may fall further. A single hop may be undone, so these aren't the activation energies of diffusion. Climbing-image nudged elastic bands (NEBs) ran towards the likeliest neighbouring minima. A saddle was sought at each hump, and any that converged was relaxed down both sides, until saddles, or NEBs with no hump, joined the two ends, or a few rounds had run. The lowest hops found are given, with each sort of end in turn. Rates are from harmonic transition-state theory with quantum modes and no thermal expansion, times Skodje and Truhlar's tunnelling factor for a parabolic barrier. A prefactor is one saddle's rate divided by exp(−barrier/kT), so it includes the zero-point energy, which the barrier leaves out. Every method's rate has r²SCAN's prefactor, in which any other mode within 15 cm⁻¹ of zero counts as 15. The modes are the whole cell's, at the lower cutoff. Structures and charges are r²SCAN's. A metal counts as bonded to O and to H within 2.35 and 2.2 Å for Ga and 2.6 and 2.35 Å for Sn. A bond to O is broken or made if it passes that by 0.15 Å on both sides. Coordinates are in Å from the O, the vacant site, the H or the middle of two H.", "film's_making": "The film is modelled by 6 cubic and periodic cells of 154 atoms, with no surface and no hydrogen of their own. They're fully oxidised (Ga at +3, Sn at +4), so no cation dopes them, and they have no carriers. A learned potential cooled each from a melt, at 30 K/ps from 1,900 to 700 K, at no pressure. Its cations began mixed at random, and cells so small can't show whether they would separate. r²SCAN relaxed the cells to zero pressure, though a cube keeps a shear stress, mostly of 1 to 2 GPa, and aged them: it put a vacancy (neutral, and +2) or a proton at each O, or a hydride beside each metal atom, relaxed, undid that and relaxed again, and kept forms that were over 0.04 eV lower with no O–O or metal–metal bond. A wider search can still find lower ones. A sputtered or ALD film isn't made so, and its structure may differ.", "known_errors": "A random sample of defects was repeated, across some tens of amorphous oxides of In or Sn with various other cations. At the same structures, 55 r²SCAN barriers differed in VASP by 0.04 eV (root mean square; 5% of their mean). Against the RPA at the same structures, 227 barriers differed by 14% of their mean in r²SCAN, 8% in HSE06, 7% in DD-PBE0 and 18% in HISS (root mean squares). On average r²SCAN's were 7% lower, and HISS's 7% higher. The following tests are of the same methods in amorphous In–Ga–Zn oxides, and not in this film. At 34 sites r²SCAN's search was repeated with twice the effort and another seed. Of their 50 lowest barriers, 37 stayed within 0.05 eV. The rest moved by a median of 24%, and three several-fold, mostly as the defect began in another form. At the full cutoff and with opposite finite differences, 12 hops' r²SCAN prefactors moved by 0.08 of a decade (root mean square; 20%), but the harmonic approximation itself wasn't tested. Converged again in cells eight times as large, in r²SCAN at the lower cutoff, 61 barriers moved by 0.10 eV (root mean square; 12% of their mean), and most where the defect rearranges the film widely. Nine more had saddles whose filled level lay over r²SCAN's conduction edge or within 0.3 eV of it, and at least four of those ionised. Even with their electrons kept at the defect, the nine fell by 25% on average (17% in HSE06 at those structures), and two by over 75%. ", "lab_check": "Nothing that this method gives for defects in this film has been checked against measurements. Against six measured amorphous oxides with Sn or Mg, HSE06's gaps were on average 31% too narrow, and HISS's and DD-PBE0's 12 and 15% off (root mean squares). What follows is of the same method in oxides of In, Ga and Zn alone. We found no measurement of single hops in a film, or of H⁻'s, so only H⁺'s long-range diffusion was tested. For H⁺ in crystalline In₂O₃, HSE06's diffusivity at 450 °C was 6 times the measured one, within our bar of 30 times, but its activation energy was 44% (0.21 eV) too high, which misses our bar of 25%. In amorphous InGaZnO₄, HSE06's diffusivity (a geometric mean of eight cells) was off from four measured ones by a factor of 12 (from the logarithms' root mean square), within the bar of 30, being about 12 times too low at 100 °C and 19 times too high at 400. Its activation energy was 54% (0.44 eV) over the slope through those four, which misses the bar of 25%, and the other methods' were 46 to 68% over. The search was widened after the first comparison, in which HSE06 had a factor of 14 and 61%. The four are from one study, by way of a later paper's figure, of films rich in H whose ratio we took to be 1:1:1, and don't lie on one line: deuterium's slope up to 200 °C is 0.89 eV, and H's from 300 °C is 1.29. In crystalline ZnO, where we set no bar as measured slopes disagree, HSE06's diffusivity at 300 °C was about 85 times two measured ones, which traps may lower. Models of films' anneals and transistors' drift that were built on like calculations have missed their tests against measurements.", "cell": {"atoms": "Ga28 Sn28 O98", "side_Å": 12.47, "film's_density_g/cm³": 5.95}, "site": "cell 3, site 57, an O that was chosen at random, apart from its cell's others", "charges": [{"charge": "+1", "start": {"hydrogen_is": "a hydroxyl", "hydrogen": [{"nearest_O_Å": 0.977, "next_O_Å": 1.89, "between_those_O_Å": 2.73, "nearest_O's_metals": "Ga at 2.00 Å (5 O), Sn at 2.04 Å (5 O)", "Bader_charge_e": 0.61}]}, "search": "20 relaxations at neighbouring places, 31 NEBs and 34 saddles", "hops": [{"hop": "the proton moves to another O", "saddles_on_the_way": 1, "H_moves_Å": [2.43], "film's_change": {"furthest_move": "O by 0.39 Å", "bonds_broken": "1 Ga–O"}, "saddle": {"its_unstable_mode_moves_most": "H", "hydrogen": [{"nearest_O_Å": 1.249, "next_O_Å": 1.29, "between_those_O_Å": 2.53, "nearest_O's_metals": "Ga at 1.93 Å (4 O), Sn at 2.03 Å (6 O)", "Bader_charge_e": 0.62}], "atoms_within_3.5_Å_of_the_moving_H_xyz": "H 0.00 0.00 0.00; O 0.21 -0.78 -0.95; O -0.27 0.70 1.04; Ga -0.06 -0.90 2.34; Ga 1.34 1.78 1.71; Ga -2.74 0.20 -0.65; Ga -0.85 -2.35 -1.35; O 0.77 -2.33 1.54; Sn 2.05 -1.15 -1.71; O 2.78 -0.92 0.19; O -2.38 -1.67 -0.61; O -1.96 1.64 -1.60; O 1.43 0.20 2.74; O 2.67 1.81 0.30; O -1.76 -1.70 2.15; Ga -1.84 1.82 2.00; O -3.01 0.66 1.13", "imaginary_wavenumber_cm⁻¹": 1270}, "end": {"hydrogen_is": "a hydroxyl", "hydrogen": [{"nearest_O_Å": 0.97, "next_O_Å": 2.36, "between_those_O_Å": 3.18, "nearest_O's_metals": "Ga at 1.97 Å (5 O), Ga at 2.00 Å (6 O)", "Bader_charge_e": 0.61}]}, "end_over_the_start_eV": {"r²SCAN": 0.23, "HSE06": 0.2, "DD-PBE0": 0.2, "HISS": 0.15, "HSE06, relaxed": 0.2}, "barrier_eV": {"r²SCAN": 0.7, "HSE06": 0.8, "DD-PBE0": 0.85, "HISS": 1.01, "HSE06, relaxed": 0.81}, "barrier's_range_across_methods": {"eV": 0.31, "percent_of_their_mean": 37}, "zero-point_change_eV": -0.19, "rates": {"100 °C": {"prefactor_THz": 52000.0, "log10_of_the_rate_per_second": {"r²SCAN": 7.3, "HSE06": 5.8, "DD-PBE0": 5.2, "HISS": 3.1, "HSE06, relaxed": 5.8}, "range_in_decades": 4.2, "H's_rate_over_D's": 7.9}, "250 °C": {"prefactor_THz": 7300.0, "log10_of_the_rate_per_second": {"r²SCAN": 9.2, "HSE06": 8.1, "DD-PBE0": 7.7, "HISS": 6.1, "HSE06, relaxed": 8.1}, "range_in_decades": 3.0, "H's_rate_over_D's": 3.8}, "400 °C": {"prefactor_THz": 2900.0, "log10_of_the_rate_per_second": {"r²SCAN": 10.3, "HSE06": 9.4, "DD-PBE0": 9.1, "HISS": 7.9, "HSE06, relaxed": 9.4}, "range_in_decades": 2.3, "H's_rate_over_D's": 2.8}}, "notes": ["Its prefactor is unusually large, as the modes are much softer at the saddle. The harmonic rate may be too high."]}, {"hop": "the proton moves to another O", "saddles_on_the_way": 1, "H_moves_Å": [2.43], "film's_change": {"furthest_move": "Sn by 0.31 Å", "bonds_made": "1 Sn–O"}, "saddle": {"its_unstable_mode_moves_most": "H", "hydrogen": [{"nearest_O_Å": 1.223, "next_O_Å": 1.27, "between_those_O_Å": 2.36, "nearest_O's_metals": "Ga at 1.94 Å (5 O), Ga at 1.98 Å (5 O), Sn at 2.17 Å (6 O)", "Bader_charge_e": 0.61}], "atoms_within_3.5_Å_of_the_moving_H_xyz": "H 0.00 0.00 0.00; O 1.18 -0.15 0.28; O -0.84 -0.18 -0.93; Sn 0.89 -0.58 -1.83; O -0.70 -1.58 1.54; Ga 0.99 -1.96 0.96; Ga -1.41 -0.12 2.42; O 0.99 -2.51 -0.85; Ga 2.55 1.26 0.05; O 0.28 0.83 2.72; Ga -2.05 -1.61 -1.24; O 1.27 2.56 0.44; O -1.73 1.65 1.63; O 2.39 0.71 -1.78; Ga -0.04 2.52 1.90", "imaginary_wavenumber_cm⁻¹": 1297}, "end": {"hydrogen_is": "a hydroxyl", "hydrogen": [{"nearest_O_Å": 1.003, "next_O_Å": 1.61, "between_those_O_Å": 2.61, "nearest_O's_metals": "Ga at 2.00 Å (5 O), Ga at 2.01 Å (5 O), Sn at 2.34 Å (6 O)", "Bader_charge_e": 0.63}]}, "end_over_the_start_eV": {"r²SCAN": 0.2, "HSE06": 0.24, "DD-PBE0": 0.26, "HISS": 0.32, "HSE06, relaxed": 0.25}, "barrier_eV": {"r²SCAN": 0.97, "HSE06": 1.02, "DD-PBE0": 1.06, "HISS": 1.21, "HSE06, relaxed": 1.02}, "barrier's_range_across_methods": {"eV": 0.24, "percent_of_their_mean": 23}, "zero-point_change_eV": -0.13, "rates": {"100 °C": {"prefactor_THz": 810.0, "log10_of_the_rate_per_second": {"r²SCAN": 1.8, "HSE06": 1.2, "DD-PBE0": 0.6, "HISS": -1.4, "HSE06, relaxed": 1.1}, "range_in_decades": 3.2, "H's_rate_over_D's": 7.4}, "250 °C": {"prefactor_THz": 130.0, "log10_of_the_rate_per_second": {"r²SCAN": 4.8, "HSE06": 4.3, "DD-PBE0": 3.9, "HISS": 2.5, "HSE06, relaxed": 4.3}, "range_in_decades": 2.3, "H's_rate_over_D's": 3.4}, "400 °C": {"prefactor_THz": 60.0, "log10_of_the_rate_per_second": {"r²SCAN": 6.5, "HSE06": 6.2, "DD-PBE0": 5.9, "HISS": 4.7, "HSE06, relaxed": 6.1}, "range_in_decades": 1.8, "H's_rate_over_D's": 2.6}}}, {"hop": "the proton moves to another O", "saddles_on_the_way": 1, "H_moves_Å": [2.77], "film's_change": {"furthest_move": "Sn by 0.71 Å", "move_over_0.5_Å": "1 Sn", "bonds_broken": "1 Sn–O", "bonds_made": "1 Sn–O"}, "saddle": {"its_unstable_mode_moves_most": "H", "hydrogen": [{"nearest_O_Å": 1.2, "next_O_Å": 1.24, "between_those_O_Å": 2.39, "nearest_O's_metals": "Ga at 1.90 Å (5 O), Sn at 1.96 Å (5 O)", "Bader_charge_e": 0.61}], "atoms_within_3.5_Å_of_the_moving_H_xyz": "H 0.00 0.00 0.00; O -0.65 1.00 -0.16; O 1.04 -0.66 0.14; Ga 1.32 0.27 1.76; Sn 0.94 1.77 -1.00; O -1.78 -1.20 0.71; Ga -2.23 0.09 -0.70; O -0.33 0.36 2.49; O 1.66 1.86 0.92; O -1.49 0.24 -2.39; Ga 1.55 -2.37 -0.33; O -0.04 -2.32 -1.80; Ga -1.06 -1.37 2.43; O 1.34 0.62 -2.64; Sn 0.00 -0.88 -3.16; O 0.55 -2.18 2.53", "imaginary_wavenumber_cm⁻¹": 887}, "end": {"hydrogen_is": "a hydroxyl", "hydrogen": [{"nearest_O_Å": 0.998, "next_O_Å": 1.61, "between_those_O_Å": 2.6, "nearest_O's_metals": "Ga at 1.89 Å (5 O), Ga at 1.95 Å (4 O)", "Bader_charge_e": 0.63}]}, "end_over_the_start_eV": {"r²SCAN": 0.56, "HSE06": 0.52, "DD-PBE0": 0.53, "HISS": 0.52, "HSE06, relaxed": 0.52}, "barrier_eV": {"r²SCAN": 1.41, "HSE06": 1.36, "DD-PBE0": 1.36, "HISS": 1.38, "HSE06, relaxed": 1.36}, "barrier's_range_across_methods": {"eV": 0.05, "percent_of_their_mean": 4}, "zero-point_change_eV": -0.09, "rates": {"100 °C": {"prefactor_THz": 71.0, "log10_of_the_rate_per_second": {"r²SCAN": -5.1, "HSE06": -4.5, "DD-PBE0": -4.6, "HISS": -4.8, "HSE06, relaxed": -4.5}, "range_in_decades": 0.7, "H's_rate_over_D's": 4.4}, "250 °C": {"prefactor_THz": 25.0, "log10_of_the_rate_per_second": {"r²SCAN": -0.2, "HSE06": 0.3, "DD-PBE0": 0.3, "HISS": 0.1, "HSE06, relaxed": 0.3}, "range_in_decades": 0.5, "H's_rate_over_D's": 2.9}, "400 °C": {"prefactor_THz": 14.0, "log10_of_the_rate_per_second": {"r²SCAN": 2.6, "HSE06": 3.0, "DD-PBE0": 2.9, "HISS": 2.8, "HSE06, relaxed": 3.0}, "range_in_decades": 0.4, "H's_rate_over_D's": 2.3}}}]}, {"charge": "−1", "start": {"hydrogen_is": "H on metal", "hydrogen": [{"nearest_O_Å": 2.399, "its_metals": "Ga at 1.57 Å (3 O), Sn at 1.98 Å (5 O)", "Bader_charge_e": -0.42}]}, "search": "22 relaxations at neighbouring places, 18 NEBs and 24 saddles", "hops": [{"hop": "from H on metal to a hydroxyl", "saddles_on_the_way": 1, "H_moves_Å": [2.95], "film's_change": {"furthest_move": "Sn by 0.33 Å"}, "saddle": {"its_unstable_mode_moves_most": "H", "hydrogen": [{"nearest_O_Å": 1.424, "next_O_Å": 2.59, "between_those_O_Å": 2.81, "nearest_O's_metals": "Sn at 1.97 Å (5 O), Sn at 2.10 Å (6 O)", "its_metals": "Ga at 1.73 Å (3 O), Sn at 2.07 Å (5 O)", "Bader_charge_e": -0.02}], "atoms_within_3.5_Å_of_the_moving_H_xyz": "H 0.00 0.00 0.00; O -0.38 0.59 -1.24; Ga 0.05 -1.20 1.25; Sn 0.66 -1.02 -1.67; O -1.82 1.58 0.97; Sn -2.39 1.15 -0.97; O -2.73 -0.72 -0.05; O -1.16 -0.67 2.54; O -0.99 -2.75 0.84; O -1.01 -2.32 -1.82; Ga -2.62 0.05 1.69; O 2.45 0.06 -2.06; O 1.57 -1.91 2.08; O 2.17 -2.27 -1.04; Ga -2.36 -2.48 -0.50", "imaginary_wavenumber_cm⁻¹": 1146}, "end": {"hydrogen_is": "a hydroxyl", "hydrogen": [{"nearest_O_Å": 0.989, "next_O_Å": 1.61, "between_those_O_Å": 2.6, "nearest_O's_metals": "Sn at 2.04 Å (5 O), Sn at 2.17 Å (6 O)", "Bader_charge_e": 0.63}], "trapped_electrons": {"of_the_highest_filled_level": "Ga with 3 O has 21% (and gains 0.57 e), Sn with 5 O has 16% (and gains 0.52 e)", "closest_of_those_metals": "Ga–Sn at 2.60 Å, against 3.06 in the perfect film"}}, "end_over_the_start_eV": {"r²SCAN": -1.35, "HSE06": -1.48, "DD-PBE0": -1.48, "HISS": -1.46, "HSE06, relaxed": -1.48}, "barrier_eV": {"r²SCAN": 0.65, "HSE06": 0.7, "DD-PBE0": 0.74, "HISS": 0.93, "HSE06, relaxed": 0.7}, "barrier's_range_across_methods": {"eV": 0.29, "percent_of_their_mean": 39}, "zero-point_change_eV": -0.1, "rates": {"100 °C": {"prefactor_THz": 170.0, "log10_of_the_rate_per_second": {"r²SCAN": 5.5, "HSE06": 4.8, "DD-PBE0": 4.2, "HISS": 1.6, "HSE06, relaxed": 4.8}, "range_in_decades": 3.9, "H's_rate_over_D's": 3.6}, "250 °C": {"prefactor_THz": 55.0, "log10_of_the_rate_per_second": {"r²SCAN": 7.5, "HSE06": 7.0, "DD-PBE0": 6.6, "HISS": 4.8, "HSE06, relaxed": 7.0}, "range_in_decades": 2.8, "H's_rate_over_D's": 2.2}, "400 °C": {"prefactor_THz": 35.0, "log10_of_the_rate_per_second": {"r²SCAN": 8.7, "HSE06": 8.3, "DD-PBE0": 8.0, "HISS": 6.6, "HSE06, relaxed": 8.3}, "range_in_decades": 2.1, "H's_rate_over_D's": 1.9}}}, {"hop": "H moves among the metals", "saddles_on_the_way": 1, "H_moves_Å": [2.07], "film's_change": {"furthest_move": "O by 1.82 Å", "move_over_0.5_Å": "3 O and 1 Sn", "bonds_broken": "1 Sn–O", "bonds_made": "1 Ga–O"}, "saddle": {"its_unstable_mode_moves_most": "H", "hydrogen": [{"nearest_O_Å": 2.066, "its_metals": "Ga at 1.61 Å (4 O), Sn at 1.83 Å (5 O), Sn at 2.22 Å (6 O)", "Bader_charge_e": -0.48}], "atoms_within_3.5_Å_of_the_moving_H_xyz": "H 0.00 0.00 0.00; Ga -1.11 0.43 1.08; Sn -0.32 0.47 -1.74; O 1.28 -0.86 -1.38; O 0.45 -0.23 2.06; Sn 1.57 -1.41 0.68; O -1.46 1.67 -0.60; O -2.18 -1.11 0.79; O -2.09 -0.77 -1.89; O 0.19 -2.90 0.51; O 1.40 1.61 -2.10; Ga -1.59 -2.78 1.03; O -2.19 1.03 2.41", "imaginary_wavenumber_cm⁻¹": 282}, "end": {"hydrogen_is": "H on metal", "hydrogen": [{"nearest_O_Å": 2.122, "its_metals": "Ga at 1.85 Å (4 O), Sn at 1.86 Å (6 O), Sn at 2.12 Å (5 O)", "Bader_charge_e": -0.49}]}, "end_over_the_start_eV": {"r²SCAN": 0.67, "HSE06": 0.61, "DD-PBE0": 0.65, "HISS": 0.86, "HSE06, relaxed": 0.61}, "barrier_eV": {"r²SCAN": 0.88, "HSE06": 0.93, "DD-PBE0": 0.98, "HISS": 1.21, "HSE06, relaxed": 0.93}, "barrier's_range_across_methods": {"eV": 0.34, "percent_of_their_mean": 34}, "zero-point_change_eV": -0.03, "rates": {"100 °C": {"prefactor_THz": 4.9, "log10_of_the_rate_per_second": {"r²SCAN": 0.9, "HSE06": 0.2, "DD-PBE0": -0.5, "HISS": -3.7, "HSE06, relaxed": 0.1}, "range_in_decades": 4.6, "H's_rate_over_D's": 1.0}, "250 °C": {"prefactor_THz": 4.6, "log10_of_the_rate_per_second": {"r²SCAN": 4.2, "HSE06": 3.7, "DD-PBE0": 3.3, "HISS": 1.0, "HSE06, relaxed": 3.7}, "range_in_decades": 3.3, "H's_rate_over_D's": 1.1}, "400 °C": {"prefactor_THz": 4.5, "log10_of_the_rate_per_second": {"r²SCAN": 6.1, "HSE06": 5.7, "DD-PBE0": 5.3, "HISS": 3.6, "HSE06, relaxed": 5.7}, "range_in_decades": 2.5, "H's_rate_over_D's": 1.1}}}]}], "note_on_the_runs": "A run of rough relaxations has up to four, with the time of all and the steps of the longest.", "run_times": ["rough r²SCAN relaxations of a search, in our DFT code, 11 runs (155 atoms): 422 to 2,195 s each on 4 vCPUs (AMD EPYC, Intel Xeon).", "rough r²SCAN bands, with their saddles and descents, in our DFT code, 49 runs (155 atoms): 248 to 4,706 s each on 4 vCPUs (AMD EPYC, Intel Xeon).", "r²SCAN saddle search and single point, in our DFT code, 5 runs (155 atoms): 234 to 689 s each on 8 vCPUs (AMD EPYC, Intel Xeon).", "single points in HSE06, DD-PBE0, HISS, with the search for lower states, in our DFT code, 10 runs (155 atoms): 38 to 81 s each on one H100.", "HSE06 saddle search and single point, in our DFT code, 5 runs (155 atoms): 25 to 29 s each on one H100.", "r²SCAN relaxation and single point, in our DFT code, 5 runs (155 atoms): 125 to 231 s each on 8 vCPUs (AMD EPYC, Intel Xeon).", "HSE06 relaxation and single point, in our DFT code, 5 runs (155 atoms): 21 to 23 s each on one H100.", "the whole cell's rough r²SCAN force constants, by finite differences, in our DFT code, 7 runs (155 atoms): 144 to 174 s each on one H100."]}